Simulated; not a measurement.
{"formula": "CaMg6Zn6", "space_group": "Immm", "property": "relaxed structure and formation energy", "method": {"name": "r²SCAN", "program": "dft", "known_error": "On alloys and other crystals with few anions or none in our tests, it missed measured formation enthalpies by 0.05 eV per atom and volumes by 1.5% on average. Its competing phases and elements may have used any of our builds. Put on one zero, their energies agreed within 0.13 meV per atom in nine of ten, but about one magnetic run in fifty ended in another state."}, "notes": ["A learned potential took the relaxation's first steps, and DFT finished it. No distortion of lower symmetry was looked for, except any that an order of spins or orbitals brings, so the crystal may be unstable against one.", "The hull is built from a list of measured and predicted phases of these elements, in the same method. Most of those were relaxed by a learned potential and then loosely by DFT, which in a few left the potential's cell as it was.", "The states at the Fermi level are averaged over about 0.1 eV.", "A label such as Mg1 counts that element's sites, in the structure's order.", "The formation energy is relative to fcc Ca, hcp Mg and hcp Zn.", "Our list of phases has no other structure of this formula, so none was compared."], "structure": {"cell": {"a": 5.357, "b": 9.441, "c": 9.562}, "sites": [["Ca", "2a", 0, 0, 0], ["Mg", "4g", 0, 0.3484, 0], ["Mg", "4h", 0, 0.305, 0.5], ["Mg", "4i", 0, 0, 0.3456], ["Zn", "4j", 0.5, 0, 0.2252], ["Zn", "8k", 0.25, 0.25, 0.25]], "relaxed_in": "r²SCAN", "before_relaxation": {"source": "a calculated one from the Alexandria database", "space_group": "Immm", "cell": {"a": 5.476, "b": 9.473, "c": 9.631}, "sites": [["Ca", "2a", 0, 0, 0], ["Mg", "4g", 0, 0.3475, 0], ["Mg", "4h", 0, 0.305, 0.5], ["Mg", "4i", 0, 0, 0.3467], ["Zn", "4j", 0.5, 0, 0.227], ["Zn", "8k", 0.25, 0.25, 0.25]]}}, "values": {"formation_energy_eV_per_atom": -0.15, "energy_above_hull_meV_per_atom": 10, "cohesive_energy_eV_per_atom": 1.78, "band_gap_eV": 0.0, "states_at_fermi_level_per_eV_per_atom": 0.3, "unenhanced_sommerfeld_coefficient_mJ_per_K2_per_mol_of_atoms": 0.71, "density_g_per_cm3": 3.97, "volume_Å3_per_atom": 18.6, "magnetic_order": "none", "dimensions_of_bonding": 3, "is_polar": false, "nearest_neighbours_Å": {"Zn–Zn": 2.68, "Mg–Zn": 2.79, "Mg–Mg": 2.86, "Ca–Mg": 3.25}, "neighbours": {"Ca": "8 Mg (4 at 3.25, 2 at 3.29 and 2 at 3.30 Å) and 12 Zn (4 at 3.44 and 8 at 3.62 Å)", "Mg1": "7 Mg (1 at 2.86, 2 at 3.04 and 4 at 3.38 Å), 6 Zn (4 at 2.89 and 2 at 2.99 Å) and 1 Ca at 3.29 Å", "Mg2": "6 Zn (4 at 2.79 and 2 at 2.83 Å), 4 Mg (2 at 3.04 and 2 at 3.24 Å) and 2 Ca at 3.25 Å", "Mg3": "6 Zn (4 at 2.86 and 2 at 2.92 Å), 7 Mg (1 at 2.95, 2 at 3.24 and 4 at 3.38 Å) and 1 Ca at 3.30 Å", "Zn1": "4 Zn at 2.72 Å, 6 Mg (2 at 2.83, 2 at 2.92 and 2 at 2.99 Å) and 2 Ca at 3.44 Å [distorted icosahedron]", "Zn2": "4 Zn (2 at 2.68 and 2 at 2.72 Å), 6 Mg (2 at 2.79, 2 at 2.86 and 2 at 2.89 Å) and 2 Ca at 3.62 Å [icosahedron]"}, "lowest_mixture_of_other_formulas": [{"formula": "CaMgZn5", "space_group": "Pnma", "share_of_atoms": 0.538, "formation_energy_eV_per_atom": -0.263, "structure_is_from": "Alexandria"}, {"formula": "Mg", "share_of_atoms": 0.346}, {"formula": "MgZn2", "space_group": "P6_3/mmc", "share_of_atoms": 0.115, "formation_energy_eV_per_atom": -0.165, "structure_is_from": "the Materials Project"}], "energy_above_that_mixture_meV_per_atom": 10}, "notes_on_the_results": {"notes": ["The relaxed crystal is itself among the listed phases, one from Alexandria.", "No lower state came from starting with parallel spins."]}, "run_times": {"relaxation_and_ground_state": ["The learned potential PET-MAD, first guess at the structure, which DFT may not use (13 atoms): 11 s on 4 vCPUs (Intel Xeon).", "r²SCAN single point, 4 runs (13 atoms): from 12 s (144 k-points, light settings) to 24 s (144 k-points, spin-polarised, light settings) on 4 vCPUs (AMD EPYC), summing to 75 s.", "r²SCAN single point (13 atoms, 360 k-points): 11 s on 16 vCPUs (AMD EPYC).", "r²SCAN relaxation (13 atoms, 160 k-points, 5 steps): 9 s on 16 vCPUs (AMD EPYC).", "r²SCAN single point with band energies (13 atoms, 180 k-points, bands at 145 k-points): 14 s on 16 vCPUs (AMD EPYC).", "Together these used 15 vCPU-minutes."]}}